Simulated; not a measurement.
{"series": "Responses to fields and strains: GaN with n Ca on cation sites and n Hf on cation sites, in a cell of 48 formula units, as a film at +2% strain", "what_changes": "the number n", "about": "These values are gathered from the members' own records, and the series may have further members that aren't given here. A pair of members is compared in the methods that have both. The methods disagree on it if two put it in opposite orders, each by more than any stated margin, and it's otherwise too close to tell if one is within that margin. Signs are counted likewise. A percentage is null where the mean size is within the margin. Agreement between methods doesn't show that they're right.", "quantities": [{"quantity": "the wurtzite phase's static permittivity along c", "methods_and_checks": ["DFT, for one domain at 0 K, from structures that the learned potential PET-MAD proposed. Each functional has its own relaxations. Against measurements, the static permittivity of stress-free cells in r²SCAN+rVV10 had errors of +0 to +1% (2 values) in GaN."], "members": [{"member": "n = 0 (Ga48N48)", "r²SCAN+rVV10": 10.78, "r²SCAN": 10.85, "PBEsol": 11.48, "LDA": 10.97}, {"member": "n = 4 (Ga40Ca4Hf4N48)", "r²SCAN+rVV10": 12.78, "r²SCAN": 12.86, "PBEsol": 13.68, "LDA": 13.18}, {"member": "n = 8 (Ga32Ca8Hf8N48)", "r²SCAN+rVV10": 14.41, "r²SCAN": 14.62, "PBEsol": 15.45, "LDA": 14.91}], "agreement": {"margin": 0.05, "all methods": {"on_each_member's_sign": {"agree": 3, "disagree": 0}, "on_each_pair's_order": {"agree": 3, "disagree": 0}}, "r²SCAN against r²SCAN+rVV10": {"on_each_member's_sign": {"agree": 3, "disagree": 0}, "on_each_pair's_order": {"agree": 3, "disagree": 0}, "mean_difference": 0.12, "mean_absolute_difference_as_percent_of_the_mean_size": 0.9, "mean_absolute_difference_in_changes_between_members_as_percent_of_their_mean_size": 3.9}, "PBEsol against r²SCAN+rVV10": {"on_each_member's_sign": {"agree": 3, "disagree": 0}, "on_each_pair's_order": {"agree": 3, "disagree": 0}, "mean_difference": 0.88, "mean_absolute_difference_as_percent_of_the_mean_size": 7.0, "mean_absolute_difference_in_changes_between_members_as_percent_of_their_mean_size": 9.4}, "LDA against r²SCAN+rVV10": {"on_each_member's_sign": {"agree": 3, "disagree": 0}, "on_each_pair's_order": {"agree": 3, "disagree": 0}, "mean_difference": 0.363, "mean_absolute_difference_as_percent_of_the_mean_size": 2.9, "mean_absolute_difference_in_changes_between_members_as_percent_of_their_mean_size": 8.5}}}, {"quantity": "the wurtzite phase's e33, in C/m²", "methods_and_checks": ["DFT, for one domain at 0 K, from structures that the learned potential PET-MAD proposed. Each functional has its own relaxations. This quantity wasn't checked against measurements in GaN."], "members": [{"member": "n = 0 (Ga48N48)", "r²SCAN+rVV10": 1.02, "r²SCAN": 0.96, "PBEsol": 0.97, "LDA": 1.03}, {"member": "n = 4 (Ga40Ca4Hf4N48)", "r²SCAN+rVV10": 1.51, "r²SCAN": 1.43, "PBEsol": 1.5, "LDA": 1.58}, {"member": "n = 8 (Ga32Ca8Hf8N48)", "r²SCAN+rVV10": 1.9, "r²SCAN": 1.77, "PBEsol": 1.92, "LDA": 2.06}], "agreement": {"margin": 0.015, "all methods": {"on_each_member's_sign": {"agree": 3, "disagree": 0}, "on_each_pair's_order": {"agree": 3, "disagree": 0}}, "r²SCAN against r²SCAN+rVV10": {"on_each_member's_sign": {"agree": 3, "disagree": 0}, "on_each_pair's_order": {"agree": 3, "disagree": 0}, "mean_difference": -0.09, "mean_absolute_difference_as_percent_of_the_mean_size": 6.1, "mean_absolute_difference_in_changes_between_members_as_percent_of_their_mean_size": 8.0}, "PBEsol against r²SCAN+rVV10": {"on_each_member's_sign": {"agree": 3, "disagree": 0}, "on_each_pair's_order": {"agree": 3, "disagree": 0}, "mean_difference": -0.0133, "mean_absolute_difference_as_percent_of_the_mean_size": 1.8, "mean_absolute_difference_in_changes_between_members_as_percent_of_their_mean_size": 8.0}, "LDA against r²SCAN+rVV10": {"on_each_member's_sign": {"agree": 3, "disagree": 0}, "on_each_pair's_order": {"agree": 3, "disagree": 0}, "mean_difference": 0.08, "mean_absolute_difference_as_percent_of_the_mean_size": 5.4, "mean_absolute_difference_in_changes_between_members_as_percent_of_their_mean_size": 17.0}}}, {"quantity": "the wurtzite phase's d33 with its plane clamped, in pm/V", "methods_and_checks": ["DFT, for one domain at 0 K, from structures that the learned potential PET-MAD proposed. Each functional has its own relaxations. This quantity wasn't checked against measurements in GaN."], "members": [{"member": "n = 0 (Ga48N48)", "r²SCAN+rVV10": 2.81, "r²SCAN": 2.67, "PBEsol": 2.85, "LDA": 2.82}, {"member": "n = 4 (Ga40Ca4Hf4N48)", "r²SCAN+rVV10": 5.68, "r²SCAN": 5.43, "PBEsol": 6.0, "LDA": 5.94}, {"member": "n = 8 (Ga32Ca8Hf8N48)", "r²SCAN+rVV10": 9.99, "r²SCAN": 9.33, "PBEsol": 10.81, "LDA": 11.06}], "agreement": {"margin": 0.05, "all methods": {"on_each_member's_sign": {"agree": 3, "disagree": 0}, "on_each_pair's_order": {"agree": 3, "disagree": 0}}, "r²SCAN against r²SCAN+rVV10": {"on_each_member's_sign": {"agree": 3, "disagree": 0}, "on_each_pair's_order": {"agree": 3, "disagree": 0}, "mean_difference": -0.35, "mean_absolute_difference_as_percent_of_the_mean_size": 5.7, "mean_absolute_difference_in_changes_between_members_as_percent_of_their_mean_size": 7.2}, "PBEsol against r²SCAN+rVV10": {"on_each_member's_sign": {"agree": 3, "disagree": 0}, "on_each_pair's_order": {"agree": 3, "disagree": 0}, "mean_difference": 0.393, "mean_absolute_difference_as_percent_of_the_mean_size": 6.4, "mean_absolute_difference_in_changes_between_members_as_percent_of_their_mean_size": 10.9}, "LDA against r²SCAN+rVV10": {"on_each_member's_sign": {"agree": 3, "disagree": 0}, "on_each_pair's_order": {"agree": 3, "disagree": 0}, "mean_difference": 0.447, "mean_absolute_difference_as_percent_of_the_mean_size": 7.3, "mean_absolute_difference_in_changes_between_members_as_percent_of_their_mean_size": 14.8}}}, {"quantity": "the wurtzite phase's thickness coupling kt², in %", "methods_and_checks": ["DFT, for one domain at 0 K, from structures that the learned potential PET-MAD proposed. Each functional has its own relaxations. This quantity wasn't checked against measurements in GaN."], "members": [{"member": "n = 0 (Ga48N48)", "r²SCAN+rVV10": 2.9, "r²SCAN": 2.6, "PBEsol": 2.7, "LDA": 2.9}, {"member": "n = 4 (Ga40Ca4Hf4N48)", "r²SCAN+rVV10": 7.0, "r²SCAN": 6.4, "PBEsol": 6.9, "LDA": 7.4}, {"member": "n = 8 (Ga32Ca8Hf8N48)", "r²SCAN+rVV10": 13.0, "r²SCAN": 11.3, "PBEsol": 13.2, "LDA": 14.7}], "agreement": {"margin": 0.15, "all methods": {"on_each_member's_sign": {"agree": 3, "disagree": 0}, "on_each_pair's_order": {"agree": 3, "disagree": 0}}, "r²SCAN against r²SCAN+rVV10": {"on_each_member's_sign": {"agree": 3, "disagree": 0}, "on_each_pair's_order": {"agree": 3, "disagree": 0}, "mean_difference": -0.867, "mean_absolute_difference_as_percent_of_the_mean_size": 11.4, "mean_absolute_difference_in_changes_between_members_as_percent_of_their_mean_size": 13.9}, "PBEsol against r²SCAN+rVV10": {"on_each_member's_sign": {"agree": 3, "disagree": 0}, "on_each_pair's_order": {"agree": 3, "disagree": 0}, "mean_difference": -0.0333, "mean_absolute_difference_as_percent_of_the_mean_size": 2.2, "mean_absolute_difference_in_changes_between_members_as_percent_of_their_mean_size": 4.0}, "LDA against r²SCAN+rVV10": {"on_each_member's_sign": {"agree": 3, "disagree": 0}, "on_each_pair's_order": {"agree": 3, "disagree": 0}, "mean_difference": 0.7, "mean_absolute_difference_as_percent_of_the_mean_size": 9.2, "mean_absolute_difference_in_changes_between_members_as_percent_of_their_mean_size": 16.8}}}, {"quantity": "the wurtzite phase's C33, in GPa", "methods_and_checks": ["DFT, for one domain at 0 K, from structures that the learned potential PET-MAD proposed. Each functional has its own relaxations. Against measurements, the stiffness of stress-free cells in r²SCAN+rVV10 had errors of −2 to +5% (5 values) in GaN."], "members": [{"member": "n = 0 (Ga48N48)", "r²SCAN+rVV10": 362.0, "r²SCAN": 359.0, "PBEsol": 343.0, "LDA": 367.0}, {"member": "n = 4 (Ga40Ca4Hf4N48)", "r²SCAN+rVV10": 265.0, "r²SCAN": 264.0, "PBEsol": 249.0, "LDA": 266.0}, {"member": "n = 8 (Ga32Ca8Hf8N48)", "r²SCAN+rVV10": 190.0, "r²SCAN": 190.0, "PBEsol": 177.0, "LDA": 187.0}], "agreement": {"margin": 1.5, "all methods": {"on_each_member's_sign": {"agree": 3, "disagree": 0}, "on_each_pair's_order": {"agree": 3, "disagree": 0}}, "r²SCAN against r²SCAN+rVV10": {"on_each_member's_sign": {"agree": 3, "disagree": 0}, "on_each_pair's_order": {"agree": 3, "disagree": 0}, "mean_difference": -1.33, "mean_absolute_difference_as_percent_of_the_mean_size": 0.5, "mean_absolute_difference_in_changes_between_members_as_percent_of_their_mean_size": 1.7}, "PBEsol against r²SCAN+rVV10": {"on_each_member's_sign": {"agree": 3, "disagree": 0}, "on_each_pair's_order": {"agree": 3, "disagree": 0}, "mean_difference": -16.0, "mean_absolute_difference_as_percent_of_the_mean_size": 5.9, "mean_absolute_difference_in_changes_between_members_as_percent_of_their_mean_size": 3.5}, "LDA against r²SCAN+rVV10": {"on_each_member's_sign": {"agree": 3, "disagree": 0}, "on_each_pair's_order": {"agree": 3, "disagree": 0}, "mean_difference": 1.0, "mean_absolute_difference_as_percent_of_the_mean_size": 1.1, "mean_absolute_difference_in_changes_between_members_as_percent_of_their_mean_size": 4.7}}}]}